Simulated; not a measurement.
{"formula": "Cs2NiPuO6", "space_group": "P-3m1", "property": "electric field gradients and quadrupole couplings", "method": {"name": "r²SCAN+U (U = 2.4 eV on Ni and 1 eV on Pu)", "program": "our DFT code", "known_error": "In our tests on 74 crystals, none a known magnet or with a U, 83 quadrupole couplings lay typically 10% from the measured ones, but small ones can be far off, and in four salts with nearly degenerate d orbitals Fe's Mössbauer splittings were mostly 1.6 to 3 times too large."}, "notes": ["The gradients are for atoms at rest. Vzz is the tensor's principal value of largest size. A coupling is the size of eQVzz/h, for the isotope's tabulated quadrupole moment Q (Stone, IAEA, INDC(NDS)-0833, 2021).", "Spin–orbit coupling is left out, which can move the gradients at and beside Pu. In our tests it moved some heavy elements' by next to nothing, and Bi's in Bi₂Se₃ by over half.", "The gradient at Ni is less sure than the known error says. In our repeats of gradients over 0.3 × 10²¹ V/m² that passed our other checks, our DFT code's and VASP's sizes differed by over a quarter at 17 of 48 sites of Ni and 12 of 44 of Ir, against 4% of all others.", "The gradients are those of the magnetic state, whose order, uneven filling of the orbitals or slight distortion can give a site a gradient or an asymmetry that the structure's symmetry forbids. Where it makes a site's atoms differ, the largest is given. An NQR line leaves out the hyperfine field of that order, which would split it.", "The remaining notes are on the crystal's structure and ground state.", "In our tests on oxides, the gap in r²SCAN with a U missed measured ones by 0.5 eV on average, and was about as often too wide as too narrow.", "r²SCAN+U can choose the wrong magnetic order, or give one to a crystal that really has none."], "caution": "The crystal's structure or ground state is in some doubt; see the notes after the results.", "structure": {"cell": {"a": 6.399, "c": 5.459}, "sites": [["Cs", "2d", "1/3", "2/3", 0.1958], ["Ni", "1a", 0, 0, 0], ["Pu", "1b", 0, 0, 0.5], ["O", "6i", 0.1335, 0.8665, 0.7376]], "relaxed_in": "r²SCAN+U (U = 2.4 eV on Ni and 1 eV on Pu)", "starting_structure": "a calculated one from the Alexandria database"}, "values": {"sites": {"Cs": {"Vzz_1e21_V_per_m2": 5.47, "asymmetry": 0.0, "isotope": "133Cs", "quadrupole_coupling_size_MHz": 0.454, "highest_NQR_line_MHz": 0.097}, "Ni": {"Vzz_1e21_V_per_m2": -0.75, "asymmetry": 0.05, "isotope": "61Ni", "quadrupole_coupling_size_MHz": 2.92, "highest_NQR_line_MHz": 1.46}, "Pu": {"Vzz_1e21_V_per_m2": null}, "O": {"Vzz_1e21_V_per_m2": 8.09, "asymmetry": 0.62, "Vzz_axis": "towards a neighbouring Pu", "isotope": "17O", "quadrupole_coupling_size_MHz": 5.01, "highest_NQR_line_MHz": 1.41}}}, "ground_state": {"method": "r²SCAN+U", "program": "our DFT code", "energy_above_hull_meV_per_atom": 179, "magnetic_order": "antiferromagnetic"}, "notes_on_the_results": {"notes": ["In 10²¹ V/m², Vzz comes out as +128 (asymmetry 0.00) at Pu. That isn't given as a value, since the f shell may be partly filled, and this calculation can't be relied on for which of its orbitals are filled.", "By Löwdin's projections, O's p orbital along the axis of Vzz holds 1.41 electrons, and the two across it 1.64 each on average. These counts move charge from anions to cations, so they compare only between sites with like neighbours, and to about 0.03 electron. In our tests such counts followed large changes of a gradient, but not always those of about 10%.", "The remaining notes are on the crystal's structure and ground state.", "The ground state's moments on plutonium are the spins alone, without the orbital moments that spin–orbit coupling brings. The real moments on plutonium, and their order, may be quite different, or they may vanish.", "The electrons with a U may settle in several states, and this is the lowest that a search found in this cell."]}, "run_times": {"this_property": ["Our DFT code, r²SCAN+U single point with electric field gradients (20 atoms, 126 k-points, spin-polarised): 60 s on 16 vCPUs (Intel Xeon).", "Our DFT code, r²SCAN+U single point (20 atoms, 126 k-points, spin-polarised): 53 s on 16 vCPUs (Intel Xeon).", "Together these used 30 vCPU-minutes."]}}